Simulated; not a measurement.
{"formula": "Nb4CuGaC2", "space_group": "P-6m2", "property": "optical response and colour of a metal", "method": {"name": "r²SCAN", "program": "dft", "known_error": "In our tests on 21 metals, its reflectance near 633 nm missed the measured one by 4 percentage points in the median, but by 19 to 28 in copper, TiN and AuAl₂, and in an earlier test by 38 in VN."}, "notes": ["The spectrum is that of independent particles, without local fields or spin–orbit coupling. The free electrons' damping isn't calculated, but taken as 0.1 eV. The transitions between bands are smeared by 0.1 eV, and their lifetimes, which would smooth peaks and dips, are left out.", "A reflectance is a flat surface's at normal incidence, and the colour is that of its mirror reflection in daylight. They and ε are means over polarisations. The film is free-standing and has that mean ε, and the sunlight is AM1.5G. The sphere is far smaller than the wavelength, and a value for a range is a mean over photon energy. The dip is the lowest clear local minimum from 390 to 750 nm, and its place is only rough.", "The lowest plasmon is taken as the first energy at which ε₁ rises through zero with an ε₂ under 2, or under 5 if that zero is sharp. The strongest peak of energy loss can lie far higher. Over 8 eV ε₁ often grazes zero, so the plasmon can be many eV wide, and another zero could have counted. Its energy hasn't been tested against measurement."], "values": {"unscreened_plasma_energy_of_free_electrons_eV": 2.89, "least_unscreened_plasma_energy_over_polarisations_eV": 1.97, "polarisation_of_plasmon_and_onset": "across c", "lowest_plasmon_eV": 18.82, "interband_onset_eV": null, "reflectance_percent": {"450 nm": 49, "550 nm": 48, "633 nm": 48, "650 nm": 49}, "permittivity_at_633_nm": {"ε1": 2.3, "ε2": 16}, "dip_in_reflectance": {"wavelength_nm": 600, "reflectance_percent": 45}, "interband_ε2": {"0.5 eV": 37, "0.75 eV": 42, "1 eV": 67, "1.25 eV": 40, "1.5 eV": 27, "2 eV": 15, "3 eV": 20, "5 eV": 11}, "colour_CIELAB": {"L*": 74, "a*": -1, "b*": -1, "C*": 2}, "sunlight_absorbed_by_an_opaque_piece_percent": 44, "daylight_through_a_10_nm_film_percent": 26, "width_of_hyperbolic_range_eV": 0.0, "absorption_of_a_small_sphere_in_water_um2_per_um3": {"400 to 700 nm": 12, "700 to 1350 nm": 4.7}, "mean_interband_ε2_from_800_to_2500_nm": 44}, "structure": {"cell": {"a": 3.146, "c": 13.242}, "sites": [["Nb", "2g", 0, 0, 0.3362], ["Nb", "2h", "1/3", "2/3", 0.1532], ["Cu", "1a", 0, 0, 0], ["Ga", "1d", "1/3", "2/3", 0.5], ["C", "2i", "2/3", "1/3", 0.2429]], "relaxed_in": "r²SCAN", "starting_structure": "a calculated one from the Open Quantum Materials Database"}, "ground_state": {"method": "r²SCAN", "program": "dft", "energy_above_hull_meV_per_atom": 107, "magnetic_order": "none"}, "notes_on_the_results": {"notes": ["The free electrons' plasma energy is 2.89 eV (3.3 across c and 2.0 along c). The plasmon is given for light polarised across c, where the crystal conducts best. That polarisation's ε₁ first rises through zero at 0.41 eV, but with an ε₂ of 43 that is too damped to count as a plasmon. The lowest zero that is sharp, or has little loss, is the plasmon at 18.82 eV.", "Up to 8 eV, the mean ε₂ of the transitions between bands has local peaks of 68 at 1.0 eV, 20 at 3.1 eV and 13 at 5.3 eV. For light polarised across c, the ε₂ of the transitions between bands is already over 1 at 0.3 eV, the lowest energy that is looked at, so no onset is given. A clear window, in which it stays under 1 just above the plasmon, is looked for only where the plasmon lies under 5 eV.", "At 633 nm, by axis, ε is 0.22 + 18i across c and 6.4 + 12i along c. Depending on the polarisation, it reflects 52% across c and 39% along c, a contrast of 13 points.", "The absorption of a small sphere of it in water has no strong, clear peak between 0.5 and 5 eV, but rises to 39 μm² per μm³ by 5 eV. The sphere's plasmon needs ε₁ near −3.5 and a small ε₂.", "From 5.29 eV to 6.23 eV, ε₁ is negative for one polarisation and positive for another, and that is the widest of several such stretches. But to count as hyperbolic it has to be larger in size than ε₂ in both, and no such range is 0.05 eV wide. Within that stretch it comes nearest at 5.98 eV, where ε is −1.3 + 8.9i across c and 1.4 + 9.8i along c."]}, "run_times": {"this_property": ["r²SCAN single point with independent-particle optics (8 atoms, 784 k-points, 103 bands, k·p interpolation between the k-points): 3.0 min on 4 vCPUs (Intel Xeon)."]}}